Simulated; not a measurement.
{"formula": "K3LiMn2Cl9", "space_group": "P-3m1", "property": "plasma frequency and Fermi velocity", "method": {"name": "r²SCAN+U (U = 1.7 eV on Mn)", "program": "The DFT code and BoltzTraP2 26.3.1", "known_error": "In our tests on 28 metals, its plasma frequencies missed the measured ones by 13% in the median and were mostly too high, most of all in the magnets Fe and FeSn, at 1.7 and 2.6 times the measured."}, "notes": ["BoltzTraP2 interpolated the bands from 181 irreducible k-points. The sums over the Fermi surface are at 300 K, without spin–orbit coupling. The plasma frequency is Drude's, unscreened. All electrons are taken to have one mean free path λ, which isn't calculated. Correlations that make electrons heavier are left out.", "These figures depend on the U, and this method can leave a real Mott insulator metallic.", "These are the figures of the magnetic order that is given, and can change much with that order.", "The remaining notes are on the crystal's structure and ground state.", "r²SCAN+U can choose the wrong magnetic order, or give one to a crystal that really has none."], "caution": "The crystal's structure or ground state is in some doubt; see the notes after the results.", "structure": {"cell": {"a": 6.983, "c": 8.607}, "sites": [["K", "1a", 0, 0, 0], ["K", "2d", "1/3", "2/3", 0.3492], ["Li", "1b", 0, 0, 0.5], ["Mn", "2d", "1/3", "2/3", 0.827], ["Cl", "3e", 0.5, 0, 0], ["Cl", "6i", 0.1679, 0.8321, 0.6731]], "relaxed_in": "r²SCAN+U (U = 1.7 eV on Mn)", "starting_structure": "a calculated one from the Alexandria database"}, "values": {"plasma_frequency_eV": 0.91, "rms_fermi_velocity_1e5_m_per_s": 2.47, "resistivity_times_mean_free_path_1e-16_ohm_m2": 152, "lowest_plasma_frequency_eV": 0.6, "highest_plasma_frequency_eV": 1.03, "resistivity_times_mean_free_path_along_best_axis_1e-16_ohm_m2": 121, "resistivity_times_mean_free_path_along_worst_axis_1e-16_ohm_m2": 311, "spin_polarisation_of_current_percent": 100}, "ground_state": {"method": "r²SCAN+U", "program": "dft", "energy_above_hull_meV_per_atom": 18, "magnetic_order": "ferromagnetic"}, "notes_on_the_results": {"notes": ["The plasma frequency is 1.03 eV in the ab plane and 0.60 along c, with a root mean square of 0.91.", "The resistivity times λ is 121 × 10⁻¹⁶ Ω m² in the ab plane and 311 along c, with a harmonic mean of 152.", "The mean plasma frequency is 0.91 eV for the majority spin and 0.00 eV for the minority spin, which add in squares. In these sums the two spins have 0.13 and 0.00 states per eV and atom. With one relaxation time, the current's spin polarisation is 100%, in favour of the majority spin.", "The remaining notes are on the crystal's structure and ground state.", "The ground state's Fermi level lies about 0.3 eV below a gap of about 3.1 eV, with 1 hole between them for every 15 atoms.", "The crystal comes out as a metal with its U, which suits insulators: a U favours moments, and an order of charges or orbitals that would open a gap can be missed."]}, "run_times": {"this_property": ["r²SCAN+U single point with band energies, 5 runs (15 atoms, 288 k-points, spin-polarised): from 31 s (bands at 38 k-points) to 2.1 min (bands at 320 k-points) on 16 vCPUs, summing to 5.2 min.", "BoltzTraP2, band interpolation and Boltzmann transport, 3 runs (15 atoms, 3 bands): from 2 s (38 irreducible k-points) to 2 s (181 irreducible k-points) on 4 vCPUs (AMD EPYC), summing to 6 s.", "Together these used 84 vCPU-minutes."]}}